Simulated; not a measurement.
{"formula": "KSrMnO4", "space_group": "P2_12_12_1", "property": "relaxed structure and formation energy", "method": {"name": "r²SCAN+U (U = 1.7 eV on Mn)", "program": "dft", "known_error": "On oxides and halides with a U in our tests, it missed measured formation enthalpies by 0.03 eV per atom and volumes by 1% on average. Its competing phases and elements may have used any of our builds. Put on one zero, their energies agreed within 0.13 meV per atom in nine of ten, but about one magnetic run in fifty ended in another state."}, "notes": ["A learned potential took the relaxation's first steps, and DFT finished it. No distortion of lower symmetry was looked for, except any that an order of spins or orbitals brings, so the crystal may be unstable against one.", "The hull is built from a list of measured and predicted phases of these elements, in the same method. Most of those were relaxed by a learned potential and then loosely by DFT, which in a few left the potential's cell as it was.", "The energies of the metals with a U, and of O₂, F₂ and Cl₂, each have a shift that is fitted to measured formation enthalpies.", "A label such as O1 counts that element's sites, in the structure's order.", "The formation energy is relative to bcc K, fcc Sr (ferromagnetic in r²SCAN, unlike the real metal; the moments lower that metal by about 8 meV per Sr atom), Mn's fitted energy and O₂'s fitted energy.", "Our list of phases has no other structure of this formula, so none was compared.", "In our tests on oxides, the gap in r²SCAN with a U missed measured ones by 0.5 eV on average, and was about as often too wide as too narrow.", "r²SCAN+U can choose the wrong magnetic order, or give one to a crystal that really has none."], "caution": "Some of these results are doubtful; see the notes after them.", "structure": {"cell": {"a": 5.767, "b": 7.433, "c": 9.867}, "sites": [["K", "4a", 0.0132, 0.0934, 0.0793], ["Sr", "4a", 0.0203, 0.2512, 0.6965], ["Mn", "4a", 0.0147, 0.5244, 0.0836], ["O", "4a", 0.0074, 0.4335, 0.9261], ["O", "4a", 0.0687, 0.7455, 0.0657], ["O", "4a", 0.2353, 0.9823, 0.3328], ["O", "4a", 0.245, 0.4432, 0.1702]], "relaxed_in": "r²SCAN+U (U = 1.7 eV on Mn)", "before_relaxation": {"source": "a calculated one from the Open Quantum Materials Database", "space_group": "P2_12_12_1", "cell": {"a": 5.744, "b": 7.409, "c": 9.839}, "sites": [["K", "4a", 0.012, 0.0945, 0.0799], ["Sr", "4a", 0.0199, 0.252, 0.696], ["Mn", "4a", 0.0133, 0.5238, 0.0835], ["O", "4a", 0.0074, 0.4326, 0.9232], ["O", "4a", 0.0664, 0.7493, 0.0665], ["O", "4a", 0.2401, 0.9791, 0.3319], ["O", "4a", 0.248, 0.442, 0.1709]]}}, "values": {"formation_energy_eV_per_atom": -2.244, "energy_above_hull_meV_per_atom": 0, "band_gap_eV": 2.01, "gap_is_direct": false, "least_direct_gap_eV": 2.09, "density_g_per_cm3": 3.86, "volume_Å3_per_atom": 15.1, "magnetic_order": "ferromagnetic", "kind_of_order_is_decided_in_this_method": false, "net_moment_μB_per_formula_unit": 2.0, "dimensions_of_bonding": 3, "is_polar": false, "nearest_neighbours_Å": {"Mn–O": 1.68, "Sr–O": 2.52, "K–O": 2.61}, "neighbours": {"K": "10 O at 2.61 to 3.34 Å and 1 Mn at 3.20 Å [1 more O at 3.71 Å]", "Sr": "8 O at 2.52 to 2.70 Å", "Mn": "4 O (1 at 1.68, 2 at 1.69 and 1 at 1.70 Å) [MnO₄ tetrahedron, angles 105 to 113°]", "O1 and O4": "1 Mn at 1.69 to 1.70 Å, 2 Sr at 2.52 to 2.66 Å and 3 K at 2.86 to 3.09 Å", "O2": "1 Mn at 1.68 Å, 1 K at 2.61 Å and 2 Sr at 2.64 and 2.70 Å", "O3": "1 Mn at 1.69 Å, 2 Sr at 2.59 and 2.61 Å and 3 K (1 at 2.89, 1 at 2.93 and 1 at 3.34 Å)"}, "shortest_distances_of_other_pairs_Å": {"Sr–Mn": 3.24, "K–Sr": 3.73, "Sr–Sr": 3.87}, "lowest_mixture_of_other_formulas": [{"formula": "Sr7Mn4O15", "space_group": "P2_1/c", "share_of_atoms": 0.309, "formation_energy_eV_per_atom": -2.709, "structure_is_from": "the Materials Project"}, {"formula": "SrMnO3", "space_group": "C222_1", "share_of_atoms": 0.298, "formation_energy_eV_per_atom": -2.551, "structure_is_from": "the Materials Project"}, {"formula": "K3MnO4", "space_group": "Pnma", "share_of_atoms": 0.286, "formation_energy_eV_per_atom": -1.818, "structure_is_by_analogy": true}, {"formula": "KO2", "space_group": "Immm", "share_of_atoms": 0.107, "formation_energy_eV_per_atom": -1.043, "structure_is_by_analogy": true}], "energy_above_that_mixture_meV_per_atom": -15}, "notes_on_the_results": {"notes": ["The lowest orders that were compared lie within 1 meV per magnetic atom of each other, so in this method the crystal would order only below about 10 K, if at all, unless other pairs of spins couple more strongly.", "Through its 8 O, Sr shares faces with 2 Sr, edges with 2 Mn, and corners with 2 Sr and 4 Mn. Through its 4 O, Mn shares edges with 2 Sr, and corners with 4 Sr. That count leaves out K.", "The relaxed crystal is itself among the listed phases, one from OQMD.", "The magnetic order is undecided, since the lowest states are too close to rank with confidence.", "The gap depends on the order: in r²SCAN+U and on the same k-points, another state, with opposed spins and no net moment, has a gap that is 0.16 eV wider.", "Occupations of the d shells' natural orbitals, out of 1 for each spin, with U = 1.7 eV on Mn: Mn, majority 0.99 × 2, 0.49, 0.48 × 2 and minority 0.39 × 2, 0.38, 0.26 × 2.", "The electrons with a U may settle in several states, and this is the lowest that a search found in this cell.", "The band gap is indirect, from Γ to the zone-boundary point k = (0.5, 0, 0.5). Both edges of the gap belong to the majority spin. The least direct gap within one spin lies at a point near k = (0.46, 0, 0.17). Here k is in the reciprocal axes of the conventional cell."]}, "run_times": {"relaxation_and_ground_state": ["The learned potential PET-OMat, first guess at the structure, which DFT may not use (28 atoms): 15 s on 4 vCPUs (AMD EPYC).", "r²SCAN+U single point, 10 runs: from 13 s (28 atoms, 24 k-points, light settings) to 2.8 min (28 atoms, 24 k-points, spin-polarised) on 4 vCPUs, summing to 11 min.", "r²SCAN+U single point, 12 runs (spin-polarised): from 7 s (28 atoms, 24 k-points, light settings) to 2.0 min (28 atoms, 90 k-points) on 16 vCPUs, summing to 7.2 min.", "r²SCAN+U search for the lowest filling of the orbitals, 2 runs (28 atoms, 8 k-points, spin-polarised, light settings): 30 s to 3.1 min each on 4 vCPUs (Intel Xeon).", "r²SCAN+U relaxation (28 atoms, 24 k-points, spin-polarised, 6 steps): 2.0 min on 4 vCPUs (Intel Xeon Platinum 8175M).", "r²SCAN+U single point with band energies (28 atoms, 90 k-points, bands at 59 k-points, spin-polarised): 5 s on one H100 GPU.", "r²SCAN+U single point with band energies, 2 runs (28 atoms, 90 k-points, spin-polarised): 1.9 min (bands at 25 k-points) and 2.0 min (bands at 17 k-points) on 4 vCPUs (AMD EPYC).", "Together these used 3.3 vCPU-hours and 5 s of an H100."]}}